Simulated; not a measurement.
{"formula": "Ba2P2S6", "space_group": "P2_1/c", "property": "surface energy and band edges", "of": {"face": "(0 1 0)", "termination": "half a plane of S, with half a plane of S at 0.70 Å and P at 1.36 Å beneath it as cut"}, "method": {"name": "r²SCAN+rVV10 on a slab, with HSE06 for the band edges that are marked so", "program": "dft", "known_error": "In our tests on ten faces, ionisation energies were on average 0.4 eV off in HSE06 and 0.8 in r²SCAN, and up to 1.1 and 1.7 too low (MgO), and seven faces' affinities 0.3 and 0.4 eV off on average, and up to 0.9 and 1.2; the surface energy is untested."}, "notes": ["The band edges are the crystal's own, and leave out the face's states in the gap.", "The cut isn't flat, but goes round some atoms.", "The cut breaks 11.9 Ba–S (3.24 to 3.35 Å) bonds per nm², for the two new faces together.", "The slab is bare and stoichiometric. A learned potential (PET-OMat) chose its cut and starting positions, from which r²SCAN+rVV10 relaxed it, with its middle held. A reconstruction may have been missed.", "The remaining notes are on the crystal's structure and ground state.", "The gap in r²SCAN+rVV10 is typically 20 to 30% too narrow, by our tests."], "structure": {"cell": {"a": 6.738, "b": 7.568, "c": 11.951, "beta": 123.17}, "sites": [["Ba", "4e", 0.2103, 0.0932, 0.2497], ["P", "4e", 0.1067, 0.6154, 0.061], ["S", "4e", 0.1369, 0.2054, 0.9622], ["S", "4e", 0.283, 0.7023, 0.9784], ["S", "4e", 0.3136, 0.5265, 0.2508]], "relaxed_in": "r²SCAN+rVV10", "starting_structure": "a measured one from the Crystallography Open Database", "slab": {"atoms": 60, "thickness_A": 22.7, "surface_cell": {"a": 6.74, "b": 10.01, "gamma": 91.1}}}, "values": {"surface_energy_J_per_m2": 0.45, "ionisation_energy_eV": 6.42, "electron_affinity_eV": 2.87, "ionisation_energy_hse06_eV": 6.85, "electron_affinity_hse06_eV": 2.55, "gap_at_face_eV": 3.31, "filled_surface_states_above_valence_top_eV": 0.24, "tensile_surface_stress_averaged_over_directions_N_per_m": -0.3, "outer_atoms_move_out_from_slab_middle_A": {"S": -0.36}}, "ground_state": {"method": "r²SCAN+rVV10", "program": "dft", "energy_above_hull_meV_per_atom": 0, "magnetic_order": "none"}, "run_times": {"this_property": ["The learned potential PET-OMat, first guess at the structure, which DFT may not use (20 atoms): 16 s on 4 vCPUs (AMD EPYC).", "The learned potential PET-OMat, screening and relaxations of candidate slabs, 3 runs (at most 128 atoms): from 55 s (1 face) to 4.5 min (14 faces) on 16 vCPUs (Intel Xeon), summing to 6.4 min.", "r²SCAN+rVV10 relaxation in a fixed cell, 6 runs (6 k-points, cell with vacuum): from 23 s (40 atoms, 5 steps) to 54 s (60 atoms, 6 steps) on 16 vCPUs (AMD EPYC), summing to 3.5 min.", "r²SCAN+rVV10 single point, 9 runs (cell with vacuum): from 10 s (40 atoms, 2 k-points) to 27 s (60 atoms, 6 k-points) on 16 vCPUs, summing to 2.7 min.", "r²SCAN+rVV10 single point, 3 runs (20 atoms): from 19 s to 20 s (both of those: 24 k-points) on 4 vCPUs (AMD EPYC), summing to 58 s.", "r²SCAN+rVV10 single point with band energies, 3 runs (60 atoms, 6 k-points, cell with vacuum): from 43 s (bands at 14 k-points) to 64 s (bands at 17 k-points) on 16 vCPUs (AMD EPYC), summing to 2.8 min.", "r²SCAN+rVV10 single point with band energies, 2 runs (20 atoms, bands at 1 k-point): 12 s (12 k-points) and 12 s (18 k-points) on 4 vCPUs (AMD EPYC).", "HSE06 single point with band energies (20 atoms, 12 k-points, bands at 5 k-points): 29 s on 16 vCPUs (AMD EPYC).", "HSE06 single point, 3 runs (40 atoms, cell with vacuum): from 5.7 min to 15 min (both of those: 4 k-points) on 16 vCPUs (AMD EPYC), summing to 29 min.", "Together these used 12 vCPU-hours.", "These runs were for 3 cuts of its faces together."]}}